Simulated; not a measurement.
{"formula": "YbZr(PO4)2", "space_group": "C2", "property": "relaxed structure and formation energy", "method": {"name": "r²SCAN", "program": "dft", "known_error": "On oxides and halides in our tests, it missed measured formation enthalpies by 0.07 eV per atom and volumes by 1% on average. Its competing phases and elements may have used any of our builds. Put on one zero, their energies agreed within 0.13 meV per atom in nine of ten, but about one magnetic run in fifty ended in another state."}, "notes": ["A learned potential took the relaxation's first steps, and DFT finished it. No distortion of lower symmetry was looked for, except any that an order of spins or orbitals brings, so the crystal may be unstable against one.", "The values with spin–orbit coupling rest on a further run, with no atom moved and the spins started along c. All the others leave it out.", "The hull is built from a list of measured and predicted phases of these elements, in the same method. Most of those were relaxed by a learned potential and then loosely by DFT, which in a few left the potential's cell as it was.", "In our tests the cohesive energies of 22 transition metals missed by 0.4 eV per atom on average, and a compound carries its elements' errors in proportion.", "The states at the Fermi level are averaged over about 0.1 eV.", "A label such as O1 counts that element's sites, in the structure's order.", "The formation energy is relative to fcc Yb, ω-Zr (lower in r²SCAN than its usual form), black P (measured enthalpies usually start from red P or else from white P, which lies higher) and O₂ molecules.", "Our list of phases has no other structure of this formula, so none was compared.", "r²SCAN binds trivalent Yb too weakly, by about 0.6 eV for each Yb atom beyond its usual error, and divalent YbCl₂ by 0.4, in our tests against measurement. It also puts Yb's filled 4f levels too high, which narrows the gap of a compound of divalent Yb or closes it.", "r²SCAN can give a metal moments that are too large, or that the real one lacks, and can choose the wrong order."], "caution": "Some of these results are doubtful; see the notes after them.", "structure": {"cell": {"a": 7.34, "b": 4.904, "c": 7.76, "beta": 91.53}, "sites": [["Yb", "2a", 0, 0, 0], ["Zr", "2b", 0, -0.0099, 0.5], ["P", "4c", 0.1172, 0.5566, 0.2592], ["O", "4c", 0.051, 0.7465, 0.7277], ["O", "4c", 0.0661, 0.255, 0.2754], ["O", "4c", 0.2008, 0.6186, 0.0867], ["O", "4c", 0.2339, 0.653, 0.4182]], "relaxed_in": "r²SCAN", "before_relaxation": {"source": "a calculated one from the Alexandria database", "space_group": "C2", "cell": {"a": 7.423, "b": 4.975, "c": 7.715, "beta": 90.98}, "sites": [["Yb", "2a", 0, 0, 0], ["Zr", "2b", 0, 0.0056, 0.5], ["P", "4c", 0.1206, 0.5671, 0.2578], ["O", "4c", 0.0457, 0.7603, 0.7255], ["O", "4c", 0.0654, 0.2693, 0.28], ["O", "4c", 0.2034, 0.6239, 0.0833], ["O", "4c", 0.2362, 0.6622, 0.4194]]}}, "values": {"formation_energy_eV_per_atom": -3.005, "energy_above_hull_meV_per_atom": 60, "cohesive_energy_eV_per_atom": 6.11, "band_gap_eV": 0.0, "states_at_fermi_level_per_eV_per_atom": 0.53, "unenhanced_sommerfeld_coefficient_mJ_per_K2_per_mol_of_atoms": 1.24, "density_g_per_cm3": 5.4, "volume_Å3_per_atom": 11.63, "magnetic_order": "ferrimagnetic", "kind_of_order_is_decided_in_this_method": false, "net_moment_μB_per_formula_unit": 0.3, "formation_energy_with_spin_orbit_eV_per_atom": -3.005, "band_gap_with_spin_orbit_eV": 0.0, "states_at_fermi_level_with_spin_orbit_per_eV_per_atom": 0.64, "dimensions_of_bonding": 3, "is_polar": true, "nearest_neighbours_Å": {"P–O": 1.52, "Zr–O": 2.16, "Yb–O": 2.39}, "neighbours": {"Yb": "8 O at 2.39 to 2.51 Å", "Zr": "8 O at 2.16 to 2.48 Å [ZrO₈ triangular dodecahedron]", "P": "4 O at 1.52 to 1.56 Å", "O1 and O2": "1 P at 1.53 to 1.55 Å, 1 Zr at 2.16 to 2.24 Å (P–O–Zr 105 to 133°) and 1 Yb at 2.49 to 2.51 Å", "O3": "1 P at 1.52 Å and 2 Yb at 2.39 and 2.46 Å", "O4": "1 P at 1.56 Å and 2 Zr at 2.19 and 2.48 Å"}, "shortest_distances_of_other_pairs_Å": {"Yb–Zr": 3.88}, "lowest_mixture_of_other_formulas": [{"formula": "YbPO4", "space_group": "I4_1/amd", "share_of_atoms": 0.5, "formation_energy_eV_per_atom": -3.079, "structure_is_from": "the Materials Project"}, {"formula": "Zr2O(PO4)2", "space_group": "Cmce", "share_of_atoms": 0.433, "formation_energy_eV_per_atom": -3.089, "structure_is_from": "the Materials Project"}, {"formula": "ZrO2", "space_group": "P2_1/c", "share_of_atoms": 0.05, "formation_energy_eV_per_atom": -3.742, "structure_is_from": "the Materials Project"}, {"formula": "P", "share_of_atoms": 0.017}], "energy_above_that_mixture_meV_per_atom": 60}, "notes_on_the_results": {"notes": ["Through its 8 O, Yb shares edges with 2 Zr and 2 P, and corners with 4 Yb and 4 P. Through its 8 O, Zr shares edges with 2 Yb and 2 P, and corners with 4 Zr and 4 P. Through its 4 O, P shares edges with 1 Yb and 1 Zr, and corners with 2 Yb and 2 Zr.", "The magnetic order is undecided, since the lowest states are too close to rank with confidence.", "With an open 4f shell on Yb, the crystal may really have a gap: in our tests r²SCAN left none in NaYbS₂, to which HSE06 gave 2.2 eV."]}, "run_times": {"relaxation_and_ground_state": ["The learned potential PET-MAD, first guess at the structure, which DFT may not use (12 atoms): 11 s on 4 vCPUs (AMD EPYC).", "r²SCAN single point, 4 runs (12 atoms): from 14 s (128 k-points, light settings) to 25 s (128 k-points, spin-polarised, light settings) on 4 vCPUs (Intel Xeon), summing to 82 s.", "r²SCAN single point, 14 runs: from 10 s (24 atoms, 64 k-points, spin-polarised, light settings) to 1.9 min (24 atoms, 384 k-points, spin-polarised) on 16 vCPUs, summing to 10 min.", "r²SCAN relaxation, 3 runs: from 33 s (12 atoms, 288 k-points, 7 steps) to 2.4 min (24 atoms, 384 k-points, spin-polarised, 6 steps) on 16 vCPUs (Intel Xeon), summing to 3.8 min.", "r²SCAN single point with band energies, 2 runs (24 atoms, 384 k-points, spin-polarised): 1.9 min (bands at 16 k-points) and 3.4 min (bands at 233 k-points) on 16 vCPUs (Intel Xeon).", "r²SCAN single point with density of states (24 atoms, 98 k-points, 784-point k-mesh for the density of states, spin-polarised): 3.0 min on 16 vCPUs (Intel Xeon).", "r²SCAN+SOC single point with density of states (24 atoms, 98 k-points, 784-point k-mesh for the density of states): 7.6 min on 16 vCPUs (Intel Xeon).", "Together these used 8.0 vCPU-hours."]}}